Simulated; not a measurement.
{"material": "amorphous La₅₀Nb₂₄Zr₂₁Hf₅ oxide", "nominal_atomic_percent": {"Hf": 1.74, "La": 17.42, "Nb": 8.36, "O": 65.16, "Zr": 7.32}, "how_its_cells_were_made": "The learned potential PET-MAD-S 1.6 cooled 6 melts of about 101 atoms (starting temperature 3900 to 4400 K) at 85 to 98 K/ps, with its pressure corrected to DFT's, to 45% of their starting temperature, and then to 300 K in a few ps. VASP, in r²SCAN+rVV10 without spin, then relaxed each glass's atoms and volume at 0 K. Springs kept the hot anions from pairing. So fast a quench leaves more disorder than a real glass has, and the composition may really crystallise or unmix.", "cells": 6, "density": {"method": "The volume that VASP's r²SCAN+rVV10 gave after the learned potential's quench.", "known_error": "It was 4% from the measured density (root mean square) in 45 oxide glasses and dense films.", "g_per_cm3": 5.92}, "thermal_conductivity": {"method": "Calculated by the harmonic theory of Allen and Feldman, in r²SCAN+rVV10 without spin, by our plane-wave PAW DFT code. That relaxed each cell's atoms again at its volume, to 0.003 eV/Å, and found its force constants by perturbation theory, at 500 eV and Γ. They were interpolated to 4×4×4 wavevectors, with the long-ranged forces of the Born charges. A mode's diffusivity sums its couplings to the others by the heat flux, and we gave that sum's delta function a Gaussian's standard deviation of 0.93 to 0.99 meV, which is four spacings of the lower half of the modes. The modes have Bose–Einstein statistics, and the structure is frozen at every temperature. Anharmonicity, the long free paths of sound waves, any electrons' heat and a film's interfaces are left out.", "known_error": "It usually reads low, and it failed its check on films. For about 55 bulk oxide glasses at room temperature, it gave a median 0.8 of the measured value, and 0.65 to 1.1 for eight in ten. About a quarter of those were measured as diffusivities, which we multiplied by our own heat capacities. For 19 oxide and nitride films the median was 0.8 too, but that range was 0.5 to 1.6, and it predicted the changes between one laboratory's films no better than assuming none. In–Zn and In–Ga–Zn oxides read 0.45 to 0.75, and no oxide of Hf or Zr could be checked. Other temperatures are nearly unchecked, and the cold values can be much lower still, as Si₃N₄'s was at 100 K.", "numerical_tests": "In tests on three to fourteen oxide cells each, other k-points, a higher cutoff or HSE06 moved the value at 300 K by under 2%. Twice the atoms moved Al₂O₃'s by 2%, and SiO₂'s by −1 ± 8%. VASP's force constants, with our own sum, agreed within 3% in two cells.", "cautions": ["Some of these results are doubtful; see the notes after them."], "at_300_k_w_per_m_k": 0.767, "its_standard_error_over_the_cells": 0.006, "by_cell_at_300_k_w_per_m_k": {"1": 0.78, "2": 0.768, "3": 0.787, "4": 0.761, "5": 0.764, "6": 0.744}, "thermal_diffusivity_at_300_k_mm2_per_s": 0.342, "by_temperature_w_per_m_k": {"100 K": 0.408, "150 K": 0.548, "200 K": 0.648, "250 K": 0.718, "300 K": 0.767, "400 K": 0.827, "500 K": 0.86, "600 K": 0.88}, "notes_on_the_results": {"cautions": ["In cell 5, some interpolated modes away from Γ are imaginary, and are left out."]}}, "minimum_thermal_conductivity": {"method": "Cahill and Pohl's formula, for comparison, with the speeds of sound from Voigt's averages of VASP's r²SCAN+rVV10 elastic constants. For those a learned potential proposed how the ions follow a strain.", "known_error": "For about 75 oxides and nitrides, the value at 300 K was a median 1.0 times the measured one, and 0.7 to 1.6 for eight in ten. Such cells' Young's moduli average about a fifth under the measured ones, so the speeds are probably a tenth low.", "longitudinal_and_transverse_speeds_km_per_s": [4.77, 2.37], "at_300_k_w_per_m_k": 0.81, "at_high_temperature_w_per_m_k": 0.88}, "thermodynamics": {"method": "Our harmonic sums over the same r²SCAN+rVV10 modes of our DFT code, at constant volume.", "known_error": "They weren't checked against measurements. They leave out anharmonicity, expansion, the glass transition and the configurational entropy.", "heat_capacity_j_per_g_k": {"100 K": 0.173, "150 K": 0.252, "200 K": 0.309, "250 K": 0.35, "300 K": 0.379, "400 K": 0.415, "500 K": 0.435, "600 K": 0.447}, "vibrational_entropy_at_300_k_j_per_k_and_mole_of_atoms": 22.5, "zero_point_energy_mev_per_atom": 60.9}, "vibrations": {"method": "Our sums over the same harmonic r²SCAN+rVV10 modes and Allen–Feldman diffusivities of our DFT code, with the cells pooled. A participation ratio is 1 where all atoms share a mode's energy equally.", "known_error": "They weren't checked against measurements. In four cells of various glasses, VASP's wavenumbers agreed within about 5 cm⁻¹ (root mean square). So small a cell describes the lowest band poorly, and overstates a localised mode's participation ratio.", "columns": ["per cent of the modes", "their mean diffusivity in mm²/s", "per cent of the conductivity at 300 K", "their mean participation ratio at Γ", "per cent of the infrared intensity at Γ, by the Born charges of every cell"], "by_wavenumber_per_cm": {"0 to 50": [2.6, 0.781, 7.3, 0.17, 0.3], "50 to 100": [9.4, 0.483, 16.5, 0.24, 1.7], "100 to 150": [11.1, 0.394, 15.6, 0.32, 3.7], "150 to 200": [10.0, 0.341, 11.9, 0.41, 6.5], "200 to 250": [9.2, 0.27, 8.4, 0.41, 7.4], "250 to 300": [8.5, 0.255, 6.9, 0.38, 11.1], "300 to 350": [8.1, 0.285, 7.0, 0.37, 14.8], "350 to 400": [7.8, 0.303, 6.7, 0.37, 12.2], "400 to 450": [6.9, 0.282, 5.2, 0.32, 9.5], "450 to 500": [5.9, 0.283, 4.1, 0.27, 7.0], "500 to 550": [4.8, 0.308, 3.3, 0.26, 7.1], "550 to 600": [4.2, 0.311, 2.7, 0.25, 6.0], "600 to 650": [3.0, 0.329, 1.8, 0.22, 5.1], "650 to 700": [2.7, 0.293, 1.3, 0.23, 3.1], "700 to 750": [2.4, 0.295, 1.0, 0.19, 2.8], "750 to 800": [2.1, 0.118, 0.3, 0.11, 1.0], "800 to 850": [1.2, 0.071, 0.1, 0.05, 0.7], "850 to 900": [0.2, 0.02, 0.0, 0.02, 0.1]}}, "dielectric_response": {"method": "Perturbation theory in r²SCAN+rVV10 by our DFT code, on a shifted 2×2×2 mesh, with the ions' part from the harmonic modes at Γ. One soft mode can dominate that part in a cell, so these are medians over every cell.", "known_error": "These weren't themselves checked against measurements. In 356 oxide cells both constants were a median 2% above those of a method in VASP, whose static constant erred by about 25% against measured oxides. That one was 1.6 to 1.8 times too high for five of nine films with much La or Zr, and only 0.4 to 0.6 of the four highest measured constants, those of Nb₂O₅, SrTa₂O₆, LaLuO₃ and a bismuth borate.", "electronic_dielectric_constant": 4.42, "static_dielectric_constant": 25.4, "mean_born_charges_e": {"Hf": 4.84, "La": 4.29, "Nb": 5.62, "O": -2.55, "Zr": 4.97}}, "run_times": ["r²SCAN+rVV10 relaxation, perturbation theory with a field and Allen–Feldman sums in our DFT code, 6 runs (100 to 103 atoms): 612 to 818 s each on 16 vCPUs (AMD EPYC)."]}